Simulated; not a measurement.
{"film": "amorphous In–Ga–Zn oxide (In:Ga:Zn = 1:3:2)", "defect": "one added H", "method": "Plane-wave PAW DFT in VASP 6.6.1, with the potentials In_d, Ga_d_GW, Zn, O and H, at 450 eV, in a periodic amorphous cell of about 72 metal atoms, made self-consistent at the one k-point (¼, ¼, ¼). Each run begins with a rough one in PBEsol, which in a charged cell gives a BRMIX warning, as it starts from neutral atoms. Every run is a single point at a structure that r²SCAN relaxed in our DFT code, in a cell that a learned potential had quenched. A defect's structure is a minimum from a search about one site. It needn't be the lowest there, nor its charge the stable one. The cell has one defect for about 100 O, and a uniform background cancels any charge. Its O are matched to the perfect film's by the least movement, which also names any vacant site, and a distance from the defect is from the nearest of that site and its H. r²SCAN and LAK are meta-GGAs, and HSE06 is a screened hybrid. A quadrupole coupling, as NMR sees it, is C_Q = eQV_zz/h, where V_zz is the largest principal value in size of the electric field gradient at the nucleus, with the atoms at rest and no spin. η is that tensor's asymmetry, from 0 to 1, and near 1 the sign of C_Q means little. Q is 2.85783 for ²H, −25.58 for ¹⁷O, 772 for ¹¹⁵In, 107 for ⁷¹Ga and 122 for ⁶⁷Zn, in mb (Pyykkö, Mol. Phys. 116, 1328, 2018), the last good to 8%. The cores are frozen, so their polarisation is left out. The atoms described are any H, any hydroxyl's O, the nearest metal to any H on metal and, where electrons are trapped, the nearby metal or pair of metals whose spheres gain most s electrons in r²SCAN. Beside an H, those must also match the metals that hold the electrons in our DFT code. If that leaves no O or no metal, the most changed one is added, which is that within 4 Å whose 1s level the defect moves most, up or down. In, Ga and Zn count as bonded to O within 2.65, 2.35 and 2.5 Å, and to H within 2.45, 2.2 and 2.25, and H to O within 1.3.", "film's_making": "The film is modelled by 8 cubic, periodic and stoichiometric cells of 168 atoms, with no surface and no hydrogen of their own. A learned potential cooled each from a melt, at 10 K/ps from 1,900 to 700 K, at no pressure. r²SCAN relaxed the cells to zero pressure, though a cube keeps a shear stress of about 1 GPa, and aged them: it put a vacancy (neutral, and +2) or a proton at each O, or a hydride beside each metal atom, relaxed, undid that and relaxed again, and kept any form that was over 0.04 eV lower with no O–O or metal–metal bond. A wider search can still find lower ones. A sputtered or ALD film isn't made so, and its structure may differ.", "known_errors": "Against PySCF's r²SCAN with all electrons in 11 small molecules, the gradients at In, Ga and Zn were on average 10 to 12% too small with the usual potentials, and 2 to 4% with semicore ones, which free the next s and p shells. With either they were about 4% too small at O, and 3% too large at H. In four cells of amorphous InGaZnO₄, semicore potentials raised In's by 10%, Ga's by 9% and Zn's by 4%. No value here is corrected for that. In five defects' cells with the usual potentials, a cutoff of 600 eV or four k-points moved an element's in r²SCAN by under 1% on average. No larger cell was tried, and no second code has repeated a film.", "lab_check": "Against seven measured couplings of Zn, Ga and O in crystalline oxides and hydroxides, r²SCAN's median miss was 20%, which misses our bar of 15%, LAK's 20% and HSE06's 18%. r²SCAN's were 20 to 26% too small at three Ga, 43% at the one Zn, and up to 17% too large at three O. With semicore potentials, which we tried afterwards, its median miss was 18%. We found none at In or H, or in a film.", "series": "Quadrupole couplings: added H atoms in amorphous In–Ga–Zn oxide (In:Ga:Zn = 1:3:2)", "cell": {"name": "cell 3, site 156", "atoms_with_no_defect": "In12 Ga36 Zn24 O96", "side_Å": 12.78, "film's_density_g/cm³": 5.48}, "charge": "−1", "hydrogen_is": "H on metal", "atoms_within_4_Å_of_the_defect_or_described_below,_by_their_numbers_in_this_cell,_xyz_in_Å": "H 168: 0.00 0.00 0.00; Ga 39: 1.33 -0.31 0.91; Zn 53: -0.82 -0.55 -1.46; O 116: 0.28 -2.17 -1.21; O 140: 0.63 0.70 2.34; O 78: 2.46 0.79 -0.27; O 108: 0.61 -2.10 1.65; O 109: -2.02 1.39 1.41; O 160: -2.64 -0.94 -0.50; O 120: -0.18 0.59 -2.83; Ga 13: -1.49 2.61 0.12; O 156: 0.04 2.88 -0.90; O 149: -2.56 1.66 -1.10; Ga 25: -0.27 -3.32 0.13; Zn 59: -1.22 0.90 3.08; Ga 35: -3.38 0.55 0.46; O 79: 2.95 -1.25 1.51; Ga 32: -0.23 2.36 -2.69; O 92: -1.75 -3.08 1.27; Ga 19: 3.21 2.24 0.54; Zn 61: 3.55 0.17 -1.76", "about_this_form": ["This form came from a search for H on metal, which usually isn't the lowest at this charge: in r²SCAN a hydroxyl beside a metal–metal bond is often lower."], "nuclei": [{"nucleus": "²H of atom 168", "is": "an H on metal", "neighbours_(and_how_many_O_each_metal_has)": "Ga at 1.64 Å (4 O), Zn at 1.76 Å (4 O); nearest O at 2.50 and 2.52 Å", "C_Q_MHz": {"r²SCAN": 0.081, "LAK": 0.084, "HSE06": 0.084}, "η": {"r²SCAN": 0.17, "LAK": 0.17, "HSE06": 0.17}}, {"nucleus": "¹⁷O of atom 78", "is": "the most changed O within 4 Å", "neighbours_(and_how_many_O_each_metal_has)": "Ga at 1.82 Å (4 O), Zn at 1.94 Å (4 O), Ga at 1.97 Å (4 O)", "from_the_defect_Å": 2.6, "in_the_perfect_film": "Ga at 1.87 Å (4 O), Ga at 1.88 Å (4 O), Zn at 1.98 Å (4 O)", "moved_from_there_Å": 0.21, "in_the_perfect_film_in_r²SCAN": {"C_Q_MHz": 6.23, "η": 0.65}, "C_Q_MHz": {"r²SCAN": 6.44, "LAK": 6.11, "HSE06": 6.58}, "η": {"r²SCAN": 0.37, "LAK": 0.39, "HSE06": 0.38}}, {"nucleus": "⁷¹Ga of atom 39", "is": "the nearest metal to an H on metal", "neighbours": "O at 1.89, 1.97, 1.97 and 2.06 Å; H at 1.64 Å; nearest metal Ga at 3.02 Å", "from_the_defect_Å": 1.64, "in_the_perfect_film": "O at 1.84, 1.88, 1.88 and 1.94 Å; nearest metal Ga at 2.89 Å", "moved_from_there_Å": 0.38, "in_the_perfect_film_in_r²SCAN": {"C_Q_MHz": 33.0, "η": 0.17}, "C_Q_MHz": {"r²SCAN": -15.2, "LAK": -15.4, "HSE06": -15.5}, "η": {"r²SCAN": 0.9, "LAK": 0.9, "HSE06": 0.92}}], "other_atoms_within_4_Å": {"columns": "the atom (and its neighbours), its distance from the defect in Å, C_Q in MHz in the perfect film in r²SCAN, the same here in r²SCAN, LAK and HSE06, and η here in r²SCAN", "rows": ["Zn 53 (4 O and 1 H, was 4 O) 1.76 26.6 -19.8 -20.0 -20.5 0.53", "O 116 (Ga2Zn) 2.50 4.38 5.16 4.84 5.31 0.46", "O 140 (Ga2Zn) 2.52 -4.63 4.83 4.45 5.08 0.72", "O 108 (InGa3) 2.74 -1.89 1.03 0.93 1.14 0.69", "O 109 (Ga2Zn) 2.83 5.67 5.97 5.59 6.15 0.24", "O 160 (Ga3Zn) 2.85 1.66 1.73 1.63 1.79 0.48", "O 120 (GaZn2) 2.90 5.58 5.61 5.18 5.80 0.50", "Ga 13 (4 O) 3.00 20.2 20.1 20.0 20.8 0.33", "O 156 (Ga3) 3.02 5.95 6.01 5.67 6.16 0.61", "O 149 (Ga3) 3.25 3.75 3.93 3.76 4.06 0.89", "Ga 25 (5 O) 3.33 13.7 -13.1 -13.3 -13.6 0.73", "Zn 59 (5 O) 3.43 -16.8 -13.7 -13.8 -14.0 0.27", "Ga 35 (5 O) 3.46 14.6 -13.2 -13.3 -13.8 0.99", "O 79 (Ga3) 3.54 4.37 5.08 4.72 5.34 0.58", "Ga 32 (4 O) 3.59 -18.6 -19.6 -19.7 -20.6 0.87", "O 92 (InGa2) 3.77 5.65 5.14 4.78 5.39 0.53", "Ga 19 (4 O) 3.95 -7.8 -12.2 -12.2 -12.9 0.42", "Zn 61 (4 O) 3.96 49.3 51.4 52.4 51.4 0.34"]}, "run_times": ["r²SCAN ground state, with core levels and field gradients, in VASP, 2 runs (168 to 169 atoms): 753 to 757 s each on 16 vCPUs (AMD EPYC).", "LAK ground state, with core levels and field gradients, in VASP (169 atoms): 749 s on 16 vCPUs (Intel Xeon).", "HSE06 ground state, with core levels and field gradients, in VASP (169 atoms): 4,724 s on 16 vCPUs (Intel Xeon)."]}